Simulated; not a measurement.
{"material": "amorphous SiO₂/largely crystalline HfO₂ with an oxide layer of 50% Sc and 50% Sr", "family": "dipole layers between amorphous silica and largely crystalline hafnia", "design": {"dopant": "Sr", "codopant": "Sc", "share": 50}, "added_cations_1e14_per_cm2": {"Sc": 3.63, "Sr": 3.63}, "method": "Learned potentials made this structure. NEP89 quenched the two films, and PET-MAD relaxed them, and then, with every mass set to 25 u, melted the middle of the stack at 5000 K, held it at 3200 K for 4.5 ps, cooled it to 1400 K in 9 ps and then to 100 K, and relaxed it. r²SCAN at 500 eV (PAW, Γ point, dipole correction) then relaxed it for up to 12 steps, towards 0.12 eV/Å. Atoms tagged 0 stayed where the potentials put them, and those tagged 2 moved as one body. The undoped stacks' and crystalline oxides' values were calculated beforehand in the DFT code, with the same PAW files. A threshold shift is the vacuum step of a blank, which is the same stack with a layer of HfO₂, less this stack's.", "check_against_measurements": "This method missed its check: for six elements, differences between mean shifts were 0.32 V off, where 0.25 was allowed and predicting no change gives 0.44. That supports a large change's direction, and not its size. The other quantities are unchecked. Measured with Sc alone, in other stacks: −0.05 V for a whole film of its oxide, with fixed charge taken out (Adachi et al., ECS Transactions 11(4), 157, 2007). Measured with Sr alone, in other stacks: the most negative of five caps of unknown dose (Kirsch et al., Applied Physics Letters, 2008), whose shifts were 0.25 to 0.6 V in size (Sivasubramani et al., VLSI Symposium 2007).", "limits": "There is no silicon channel, gate metal or fixed charge, and the layer was put at the interface by hand. The potentials have no explicit long-range electrostatics. PET-MAD's energies favour large dipoles more than r²SCAN's do, so it probably exaggerates differences between layers. The slab's free faces can set its gap. The melt's height is fixed by an assumed volume for each oxide, which the added thickness mostly repeats.", "note": "This is one small glass. Its step scatters from glass to glass by 0.6 to 1.2 V, depending on the layer, so only the mean of many is a prediction. A state's shares are as the DFT code divides it among the atoms, and another division would give other shares.", "zero_of_the_shifts": "The blank only adds HfO₂ to HfO₂, which should shift nothing, yet its vacuum step lies 0.26 ± 0.05 V from that of the stack with no layer, for an unknown cause. So the zero of these shifts is unsure by about that much, and those from the blank were mostly more negative than the measured ones.", "threshold_shift_of_all_cells_V": {"mean": -0.715, "standard_error": 0.079, "cells": 128, "mean_from_the_stack_with_no_layer": -0.45}, "r2SCAN": {"vacuum_step_hafnia_less_silica_eV": -0.317, "slab_gap_eV": 4.219, "highest_filled_state_shares": {"O": 0.93, "Si": 0.01, "Hf": 0.02, "Sc": 0.03, "Sr": 0.01}, "lowest_empty_state_shares": {"O": 0.63, "Si": 0.16, "Hf": 0.11, "Sc": 0.06, "Sr": 0.04}, "threshold_shift_V": -1.022, "largest_force_left_eV_per_angstrom": 0.223, "dopants": {"Sc": {"effective_coordination_number": 5.09, "oxygen_bond_angstrom": 2.065, "share_of_its_oxygens_on_Si": 0.31, "share_of_its_oxygens_on_Hf": 0.62}, "Sr": {"effective_coordination_number": 5.31, "oxygen_bond_angstrom": 2.537, "share_of_its_oxygens_on_Si": 0.6, "share_of_its_oxygens_on_Hf": 0.35}}, "Si_O_Si_bridges": 43, "oxygens_on_one_Si": 10, "O_O_bonds": 0}, "structure_from_the_learned_potentials": {"cell_angstrom": [10.5, 10.5, 29.0], "elements": "O Si O O O O Si O O O Si O O O Si O O Si O Si O Si O O O Si O Si Si O Si Si O O O O Si O O O O O Si O O O O O Si Si Si Si O O O O O O O O Si O O Si Si Si O O Si O Si O Hf O O O Hf Hf Hf O O O Hf Hf O O O Hf Hf O O Hf O O O O Hf O O Hf Hf Hf O O O O O O Hf O Hf O O O O O Hf O Hf Hf O Hf O Hf O O O O O O Hf O Hf O O O O O Hf Hf O O O O Sc O O O O Sc O O Sc Sr O Sr Sr Sr O O O Sc", "tags": "101011110110010110111010100010111101110000100001001010100100000101101100222222211122122112121111122112221122211121212121212121212211221212111211111111111111111111", "positions_angstrom": [[6.97, 10.323, 13.367], [9.276, 6.598, 8.887], [0.662, 10.16, 9.87], [2.996, 5.014, 5.17], [6.812, 1.875, 11.418], [9.134, 8.586, 10.964], [9.33, 7.115, 11.573], [0.27, 9.868, 12.483], [1.563, 6.036, 6.901], [8.779, 6.137, 10.35], [0.461, 10.263, 14.05], [9.256, 2.443, 7.454], [2.486, 1.594, 8.894], [3.526, 5.658, 14.949], [8.118, 1.306, 7.343], [8.908, 0.518, 10.825], [2.734, 5.706, 11.18], [5.619, 5.34, 8.441], [2.852, 0.078, 11.189], [1.818, 0.801, 10.146], [8.482, 6.69, 12.825], [3.418, 9.474, 7.424], [1.4, 5.617, 13.553], [8.483, 7.932, 8.368], [6.073, 4.903, 14.521], [4.455, 5.193, 5.873], [5.246, 6.572, 5.51], [1.819, 4.564, 6.237], [4.958, 6.029, 14.221], [4.248, 5.209, 7.531], [1.953, 5.223, 15.047], [0.144, 3.241, 10.295], [0.443, 6.984, 11.669], [8.982, 2.99, 10.309], [0.328, 7.123, 8.833], [4.074, 7.958, 10.883], [10.041, 9.91, 11.047], [0.418, 4.423, 11.367], [0.644, 3.569, 8.741], [4.739, 2.2, 7.587], [10.146, 8.079, 6.459], [4.772, 8.794, 6.848], [4.02, 9.583, 10.599], [6.522, 4.073, 7.922], [7.016, 1.912, 6.309], [3.622, 9.763, 9.027], [6.17, 6.789, 7.969], [10.293, 1.259, 14.194], [5.922, 2.996, 6.831], [5.887, 7.631, 6.595], [7.96, 1.656, 10.263], [8.675, 8.676, 6.943], [9.897, 9.44, 15.036], [8.685, 10.321, 6.992], [0.976, 1.992, 10.889], [0.257, 4.085, 6.134], [2.465, 3.141, 6.758], [5.385, 10.21, 11.188], [2.119, 8.528, 7.277], [7.323, 1.287, 8.758], [10.026, 3.853, 7.588], [3.101, 0.407, 6.691], [5.366, 3.873, 5.571], [4.227, 6.349, 11.124], [0.922, 7.451, 7.34], [6.015, 0.678, 12.376], [5.037, 1.396, 13.448], [9.201, 5.213, 7.988], [1.307, 5.665, 11.951], [5.175, 5.537, 10.014], [3.167, 1.871, 7.439], [7.318, 8.254, 6.105], [9.749, 2.457, 22.301], [8.394, 9.461, 23.761], [3.143, 5.957, 23.771], [8.394, 5.957, 23.762], [9.762, 5.956, 22.294], [7.092, 4.205, 23.4], [9.762, 9.458, 22.292], [9.563, 5.914, 20.104], [7.077, 9.275, 19.722], [6.981, 7.381, 17.893], [1.847, 7.707, 23.401], [7.099, 7.708, 23.392], [5.501, 2.482, 16.192], [8.335, 0.721, 21.811], [5.944, 2.459, 23.829], [0.341, 2.508, 18.593], [8.18, 7.565, 19.599], [3.086, 4.2, 21.82], [1.929, 10.115, 14.651], [1.839, 0.709, 23.408], [9.677, 7.592, 18.088], [7.377, 9.838, 16.203], [1.802, 8.368, 18.288], [9.092, 0.274, 18.098], [2.979, 0.931, 19.685], [0.692, 2.457, 23.83], [5.614, 4.205, 22.016], [5.385, 2.544, 18.235], [2.909, 4.246, 19.675], [4.51, 5.958, 22.298], [0.366, 4.205, 22.018], [5.954, 5.962, 23.821], [3.875, 9.564, 20.088], [9.454, 2.415, 20.079], [3.098, 7.71, 21.816], [5.613, 0.711, 22.016], [4.497, 2.459, 22.307], [4.296, 4.375, 18.201], [0.099, 9.371, 18.538], [4.318, 6.004, 20.168], [5.955, 9.456, 23.822], [6.262, 0.687, 18.341], [5.624, 7.709, 22.004], [10.403, 1.983, 16.679], [7.092, 0.71, 23.399], [6.957, 2.573, 19.73], [4.509, 9.459, 22.3], [9.028, 0.503, 16.04], [3.135, 2.46, 23.789], [3.154, 7.709, 19.623], [8.336, 4.198, 21.812], [8.182, 4.198, 19.641], [0.702, 5.961, 23.825], [1.815, 6.064, 19.629], [3.143, 9.46, 23.772], [4.308, 2.515, 20.178], [0.366, 0.712, 22.017], [3.084, 0.721, 21.821], [5.63, 5.949, 18.495], [7.846, 1.891, 15.392], [1.841, 4.204, 23.407], [8.386, 2.459, 23.78], [1.538, 4.074, 18.137], [0.376, 7.708, 22.008], [6.844, 4.324, 17.8], [8.349, 7.71, 21.807], [7.801, 0.666, 19.68], [0.394, 5.844, 18.202], [9.664, 9.287, 20.211], [0.702, 9.455, 23.823], [9.558, 4.256, 18.131], [1.762, 2.569, 20.098], [7.117, 3.766, 15.804], [5.301, 7.483, 14.745], [8.755, 4.224, 14.649], [4.75, 10.061, 16.196], [6.991, 5.872, 19.976], [6.084, 0.688, 15.18], [4.932, 5.996, 12.544], [3.601, 1.57, 17.932], [5.981, 9.274, 17.657], [7.548, 4.496, 12.517], [1.707, 3.637, 15.13], [3.146, 8.302, 15.876], [3.155, 1.616, 15.482], [7.623, 8.187, 14.453], [1.242, 6.063, 16.251], [4.424, 7.591, 18.048], [1.196, 0.542, 18.75], [10.267, 3.069, 14.989]]}, "structure_after_r2SCAN": {"cell_angstrom": [10.5, 10.5, 29.0], "elements": "O Si O O O O Si O O O Si O O O Si O O Si O Si O Si O O O Si O Si Si O Si Si O O O O Si O O O O O Si O O O O O Si Si Si Si O O O O O O O O Si O O Si Si Si O O Si O Si O Hf O O O Hf Hf Hf O O O Hf Hf O O O Hf Hf O O Hf O O O O Hf O O Hf Hf Hf O O O O O O Hf O Hf O O O O O Hf O Hf Hf O Hf O Hf O O O O O O Hf O Hf O O O O O Hf Hf O O O O Sc O O O O Sc O O Sc Sr O Sr Sr Sr O O O Sc", "tags": "101011110110010110111010100010111101110000100001001010100100000101101100222222211122122112121111122112221122211121212121212121212211221212111211111111111111111111", "positions_angstrom": [[7.077, 10.418, 13.13], [9.276, 6.598, 8.887], [0.68, 10.178, 9.865], [2.996, 5.014, 5.17], [6.836, 1.995, 11.304], [9.095, 8.635, 10.829], [9.289, 7.213, 11.542], [0.263, 9.677, 12.453], [1.563, 6.036, 6.901], [8.748, 6.163, 10.348], [0.69, 10.262, 13.916], [9.256, 2.443, 7.454], [2.486, 1.594, 8.894], [3.735, 5.672, 14.899], [8.118, 1.306, 7.343], [8.98, 0.595, 10.828], [2.728, 5.819, 10.871], [5.619, 5.34, 8.441], [2.88, 0.088, 11.187], [1.839, 0.805, 10.154], [8.461, 6.841, 12.812], [3.418, 9.474, 7.424], [1.757, 5.895, 13.31], [8.483, 7.932, 8.368], [6.287, 5.022, 14.307], [4.455, 5.193, 5.873], [5.246, 6.572, 5.51], [1.819, 4.564, 6.237], [5.109, 6.099, 14.1], [4.248, 5.209, 7.531], [2.143, 5.32, 14.79], [0.189, 3.262, 10.298], [0.399, 7.026, 11.552], [9.03, 3.042, 10.274], [0.328, 7.123, 8.833], [4.153, 8.015, 10.874], [10.041, 9.91, 11.025], [0.499, 4.454, 11.356], [0.644, 3.569, 8.741], [4.739, 2.2, 7.587], [10.146, 8.079, 6.459], [4.772, 8.794, 6.848], [4.062, 9.624, 10.574], [6.522, 4.073, 7.922], [7.016, 1.912, 6.309], [3.622, 9.763, 9.027], [6.17, 6.789, 7.969], [10.412, 1.202, 13.882], [5.922, 2.996, 6.831], [5.887, 7.631, 6.595], [8.014, 1.7, 10.23], [8.675, 8.676, 6.943], [10.375, 9.546, 15.21], [8.685, 10.321, 6.992], [1.011, 2.011, 10.898], [0.257, 4.085, 6.134], [2.465, 3.141, 6.758], [5.444, 10.307, 10.997], [2.119, 8.528, 7.277], [7.323, 1.287, 8.758], [10.026, 3.853, 7.588], [3.101, 0.407, 6.691], [5.366, 3.873, 5.571], [4.235, 6.4, 11.041], [0.922, 7.451, 7.34], [6.074, 0.745, 12.2], [5.052, 1.426, 13.238], [9.201, 5.213, 7.988], [1.372, 5.784, 11.767], [5.227, 5.544, 10.005], [3.167, 1.871, 7.439], [7.318, 8.254, 6.105], [9.915, 2.556, 21.84], [8.56, 9.56, 23.3], [3.309, 6.056, 23.31], [8.559, 6.055, 23.302], [9.928, 6.055, 21.833], [7.258, 4.303, 22.939], [9.927, 9.557, 21.831], [9.727, 6.026, 19.65], [7.266, 9.377, 19.273], [7.128, 7.461, 17.415], [2.013, 7.805, 22.94], [7.264, 7.806, 22.931], [5.7, 2.562, 15.828], [8.501, 0.82, 21.35], [6.11, 2.558, 23.368], [0.454, 2.537, 18.173], [8.363, 7.679, 19.15], [3.251, 4.298, 21.359], [2.219, 10.224, 14.279], [2.005, 0.808, 22.947], [9.772, 7.637, 17.554], [7.586, 9.905, 15.923], [1.918, 8.436, 17.871], [9.271, 0.57, 17.737], [3.108, 1.001, 19.225], [0.857, 2.556, 23.37], [5.78, 4.304, 21.555], [5.526, 2.657, 17.849], [3.032, 4.307, 19.233], [4.675, 6.056, 21.838], [0.532, 4.303, 21.557], [6.12, 6.061, 23.36], [4.049, 9.651, 19.617], [9.583, 2.528, 19.666], [3.264, 7.808, 21.356], [5.779, 0.81, 21.555], [4.663, 2.557, 21.847], [4.429, 4.481, 17.777], [0.23, 9.445, 17.908], [4.466, 6.099, 19.728], [6.121, 9.554, 23.361], [6.392, 0.804, 17.966], [5.79, 7.808, 21.544], [10.544, 2.163, 16.219], [7.258, 0.809, 22.939], [7.085, 2.701, 19.346], [4.675, 9.558, 21.839], [9.164, 0.653, 15.686], [3.301, 2.559, 23.328], [3.275, 7.792, 19.205], [8.502, 4.297, 21.351], [8.311, 4.307, 19.217], [0.868, 6.06, 23.364], [1.968, 6.13, 19.212], [3.309, 9.559, 23.312], [4.437, 2.601, 19.738], [0.531, 0.81, 21.556], [3.25, 0.82, 21.361], [5.756, 6.045, 18.082], [7.993, 1.979, 14.935], [2.006, 4.303, 22.946], [8.552, 2.558, 23.319], [1.643, 4.132, 17.727], [0.542, 7.807, 21.547], [6.986, 4.421, 17.424], [8.515, 7.808, 21.346], [7.945, 0.817, 19.27], [0.511, 5.894, 17.835], [9.889, 9.32, 19.666], [0.867, 9.553, 23.363], [9.664, 4.329, 17.702], [1.884, 2.615, 19.662], [7.326, 3.799, 15.489], [5.513, 7.533, 14.623], [8.941, 4.343, 14.301], [4.894, 10.135, 15.916], [7.147, 6.01, 19.539], [6.247, 0.692, 14.89], [4.866, 6.008, 12.463], [3.736, 1.709, 17.509], [6.074, 9.372, 17.362], [7.58, 4.624, 12.25], [1.836, 3.747, 14.681], [3.308, 8.404, 15.549], [3.354, 1.768, 15.09], [7.995, 7.699, 15.012], [1.348, 6.161, 15.918], [4.569, 7.694, 17.661], [1.364, 0.592, 18.236], [10.424, 3.128, 14.499]]}, "run_times": ["melt and quench of 2 cells with the learned potential PET-MAD, 64 runs (162 atoms): 1,805 to 4,701 s each on 4 vCPUs (AMD EPYC, Intel Xeon).", "r²SCAN relaxation, 128 runs (162 atoms): 118 to 1,779 s each on 16 vCPUs (AMD EPYC, Intel Xeon).", "HSE06 single point, 4 runs (162 atoms): 430 to 992 s each on 16 vCPUs (AMD EPYC, Intel Xeon)."]}